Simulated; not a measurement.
{"formula": "La3AgAl3Ge2", "space_group": "P-62m", "property": "Bader charges", "method": {"name": "r²SCAN, with Bader's analysis of the density", "program": "our DFT code", "known_error": "In our tests on over 100 crystals, our DFT code's and VASP's mean charges of an element differed by 0.01 e in the median, and by about 0.3 e at most, in perchlorates, where our DFT code's match a calculation with all the electrons."}, "notes": ["A Bader charge is not an oxidation state: in a salt it's usually smaller, and in an alloy it also counts how the atoms share the space.", "Our own script averages the atoms' charges, and gives any maximum of the density on a bond between two like atoms of a non-metal or metalloid to those atoms.", "Electrons between the atoms, as in an electride, count as an atom's unless the density has a maximum there."], "values": {"mean_charges_e": {"La": 1.35, "Ag": -1.49, "Al": 0.23, "Ge": -1.62}, "mean_basin_volumes_Å3": {"La": 23.1, "Ag": 26.0, "Al": 18.9, "Ge": 29.0}}, "structure": {"cell": {"a": 7.363, "c": 4.479}, "sites": [["La", "3f", 0.4147, 0, 0], ["Ag", "1a", 0, 0, 0], ["Al", "3g", 0.7727, 0, 0.5], ["Ge", "2d", "1/3", "2/3", 0.5]], "relaxed_in": "r²SCAN", "starting_structure": "a calculated one from the Alexandria database"}, "ground_state": {"method": "r²SCAN", "program": "our DFT code", "energy_above_hull_meV_per_atom": 63, "magnetic_order": "none"}, "run_times": {"this_property": ["Our DFT code, r²SCAN single point with Bader charges (9 atoms, 539 k-points): 38 s on 4 vCPUs (Intel Xeon)."]}}